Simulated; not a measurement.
{"material": "amorphous SiO₂/largely crystalline HfO₂ with an oxide layer of 50% Ce and 50% Zr", "family": "dipole layers between amorphous silica and largely crystalline hafnia", "design": {"dopant": "Ce", "codopant": "Zr", "share": 50}, "added_cations_1e14_per_cm2": {"Ce": 3.63, "Zr": 3.63}, "method": "Learned potentials made this structure. NEP89 quenched the two films, and PET-MAD relaxed them, and then, with every mass set to 25 u, melted the middle of the stack at 5000 K, held it at 3200 K for 4.5 ps, cooled it to 1400 K in 9 ps and then to 100 K, and relaxed it. r²SCAN at 500 eV (PAW, Γ point, dipole correction) then relaxed it for up to 12 steps, towards 0.12 eV/Å. Atoms tagged 0 stayed where the potentials put them, and those tagged 2 moved as one body. The undoped stacks' and crystalline oxides' values were calculated beforehand in the DFT code, with the same PAW files. A threshold shift is the vacuum step of a blank, which is the same stack with a layer of HfO₂, less this stack's.", "check_against_measurements": "This method missed its check: for six elements, differences between mean shifts were 0.32 V off, where 0.25 was allowed and predicting no change gives 0.44. That supports a large change's direction, and not its size. The other quantities are unchecked. No measured shift was compared for Ce. No measured shift was compared for Zr.", "limits": "There is no silicon channel, gate metal or fixed charge, and the layer was put at the interface by hand. The potentials have no explicit long-range electrostatics. PET-MAD's energies favour large dipoles more than r²SCAN's do, so it probably exaggerates differences between layers. The slab's free faces can set its gap. The melt's height is fixed by an assumed volume for each oxide, which the added thickness mostly repeats.", "note": "This is one small glass. Its step scatters from glass to glass by 0.6 to 1.2 V, depending on the layer, so only the mean of many is a prediction. A state's shares are as the DFT code divides it among the atoms, and another division would give other shares.", "zero_of_the_shifts": "The blank only adds HfO₂ to HfO₂, which should shift nothing, yet its vacuum step lies 0.26 ± 0.05 V from that of the stack with no layer, for an unknown cause. So the zero of these shifts is unsure by about that much, and those from the blank were mostly more negative than the measured ones.", "threshold_shift_of_all_cells_V": {"mean": -0.404, "standard_error": 0.06, "cells": 124, "mean_from_the_stack_with_no_layer": -0.144}, "r2SCAN": {"vacuum_step_hafnia_less_silica_eV": -0.831, "slab_gap_eV": 1.113, "highest_filled_state_shares": {"Si": 0.0, "O": 0.95, "Hf": 0.05, "Ce": 0.0, "Zr": 0.0}, "lowest_empty_state_shares": {"Si": 0.0, "O": 0.04, "Hf": 0.0, "Ce": 0.96, "Zr": 0.0}, "threshold_shift_V": -0.964, "largest_force_left_eV_per_angstrom": 0.335, "dopants": {"Ce": {"effective_coordination_number": 4.44, "oxygen_bond_angstrom": 2.204, "share_of_its_oxygens_on_Si": 0.61, "share_of_its_oxygens_on_Hf": 0.5}, "Zr": {"effective_coordination_number": 5.49, "oxygen_bond_angstrom": 2.08, "share_of_its_oxygens_on_Si": 0.26, "share_of_its_oxygens_on_Hf": 0.68}}, "Si_O_Si_bridges": 40, "oxygens_on_one_Si": 16, "O_O_bonds": 0}, "structure_from_the_learned_potentials": {"cell_angstrom": [10.5, 10.5, 29.0], "elements": "Si O O Si O O Si O O O O O O O O O O O Si Si O Si O O O O Si Si O O Si O O Si Si O Si O Si Si O O O O Si Si O O O O O O O Si Si O O O Si Si Si O O Si O O O Si O O O Si O O O O Hf O O O O Hf O O O O Hf O O O O O O Hf O Hf O O Hf O O O O Hf Hf Hf Hf Hf O Hf Hf Hf Hf O Hf Hf Hf O Hf O O O O Hf O Hf O O O O O O O O O O Hf O O Hf O Hf O O Ce O O Ce Zr O O O O Ce O O Zr O Ce O O O Zr O Zr O O O", "tags": "001001101000110110010000100110111011001001111000011011011100100101110101111211211112112222121222212212221121211121221122111221112212122211222112111111111111111111111111", "positions_angstrom": [[9.808, 4.388, 5.937], [6.827, 3.411, 7.731], [0.075, 5.908, 9.722], [0.954, 9.727, 6.384], [6.502, 7.398, 5.388], [4.797, 6.794, 9.938], [2.989, 4.502, 9.104], [2.878, 5.903, 8.293], [8.566, 7.555, 9.726], [0.759, 0.532, 5.399], [5.803, 4.938, 5.94], [9.678, 7.114, 7.392], [9.395, 3.464, 12.883], [6.5, 3.416, 13.257], [9.866, 4.404, 7.552], [3.15, 8.442, 9.093], [3.212, 6.849, 12.386], [4.779, 7.23, 7.226], [6.358, 0.833, 6.372], [10.368, 3.305, 11.601], [8.28, 4.0, 5.543], [10.03, 7.358, 5.829], [0.396, 3.266, 5.444], [7.738, 0.859, 7.271], [6.202, 3.87, 10.414], [0.888, 8.255, 5.703], [6.811, 3.658, 6.134], [3.284, 10.251, 13.331], [4.328, 3.017, 12.269], [4.859, 0.7, 7.089], [0.037, 4.438, 9.022], [5.666, 8.019, 12.806], [8.986, 9.377, 12.489], [3.263, 0.778, 7.523], [5.831, 3.127, 9.01], [3.262, 4.89, 10.647], [3.914, 7.117, 8.569], [10.159, 9.804, 7.406], [5.644, 3.88, 11.943], [6.037, 6.415, 6.584], [4.265, 3.652, 8.55], [9.646, 6.898, 12.077], [9.735, 3.527, 10.117], [1.542, 3.818, 8.93], [8.215, 0.245, 12.892], [0.844, 1.93, 6.249], [7.196, 6.24, 7.742], [6.655, 10.052, 5.391], [10.175, 5.834, 5.262], [2.622, 6.852, 15.209], [3.297, 1.199, 14.06], [2.39, 1.992, 6.812], [4.318, 10.126, 12.046], [7.328, 0.637, 10.242], [7.415, 8.677, 5.786], [1.855, 10.197, 12.568], [8.736, 0.333, 9.442], [3.065, 0.829, 9.129], [9.21, 0.554, 7.918], [8.287, 7.394, 8.161], [4.156, 6.102, 11.269], [6.299, 2.237, 5.528], [8.869, 8.301, 5.141], [5.832, 9.487, 12.208], [10.222, 1.77, 7.449], [0.547, 8.424, 10.421], [7.974, 1.25, 11.618], [9.334, 8.023, 13.306], [7.6, 8.695, 7.428], [6.235, 1.579, 9.472], [2.43, 9.941, 7.052], [9.987, 7.226, 10.465], [5.211, 2.439, 15.932], [2.516, 2.529, 19.503], [9.782, 10.482, 20.248], [6.299, 8.991, 23.847], [4.915, 8.874, 17.599], [0.767, 0.268, 15.251], [2.801, 8.994, 23.849], [6.337, 10.362, 20.245], [4.449, 7.847, 19.187], [8.184, 2.521, 19.614], [7.787, 1.819, 16.009], [4.545, 6.588, 21.845], [9.091, 7.947, 19.836], [6.066, 2.381, 19.139], [4.544, 2.59, 23.421], [9.797, 6.552, 23.806], [1.047, 9.313, 22.036], [2.797, 3.739, 23.859], [8.434, 3.955, 18.332], [6.295, 1.297, 23.792], [4.338, 5.116, 14.796], [2.798, 10.428, 22.316], [1.04, 1.342, 21.836], [6.299, 10.428, 22.319], [4.543, 1.338, 21.836], [8.253, 7.671, 14.43], [9.799, 10.432, 22.322], [9.799, 8.996, 23.854], [0.543, 0.664, 17.797], [4.548, 9.311, 22.03], [8.048, 1.341, 21.84], [4.549, 7.844, 23.426], [1.105, 4.185, 19.648], [7.716, 8.066, 16.368], [1.045, 2.59, 23.426], [4.535, 7.141, 14.281], [6.292, 3.739, 23.849], [0.999, 0.925, 19.66], [8.269, 6.278, 19.42], [9.579, 0.821, 16.457], [8.05, 7.844, 23.426], [1.083, 4.634, 17.733], [6.296, 5.179, 22.325], [2.796, 5.18, 22.332], [4.248, 1.433, 19.744], [10.106, 2.778, 15.703], [1.048, 7.846, 23.431], [9.795, 1.3, 23.797], [0.328, 8.028, 13.982], [6.398, 5.49, 20.06], [5.574, 7.626, 15.96], [9.797, 5.182, 22.332], [8.051, 6.59, 21.844], [2.603, 5.092, 16.245], [8.24, 0.946, 18.368], [2.792, 0.058, 20.205], [8.048, 4.064, 22.039], [8.052, 9.313, 22.034], [9.877, 5.233, 20.177], [2.798, 6.551, 23.802], [10.27, 2.606, 19.79], [2.793, 1.297, 23.787], [1.047, 4.066, 22.044], [6.301, 6.548, 23.797], [8.033, 9.574, 19.563], [5.353, 5.478, 12.182], [4.543, 4.061, 22.034], [8.046, 2.593, 23.426], [9.795, 3.741, 23.858], [4.48, 5.987, 19.525], [6.521, 9.915, 16.663], [1.043, 6.593, 21.848], [0.996, 1.85, 13.91], [6.683, 10.36, 13.322], [0.603, 1.877, 11.763], [1.226, 5.999, 13.369], [8.138, 3.046, 14.39], [3.887, 5.35, 17.73], [2.748, 5.212, 20.247], [3.512, 9.049, 14.377], [2.364, 3.505, 14.944], [2.191, 9.812, 10.371], [4.541, 0.379, 18.071], [2.913, 8.805, 17.155], [4.303, 3.079, 14.325], [1.001, 4.426, 12.033], [1.42, 8.784, 15.896], [8.178, 4.719, 15.337], [9.281, 9.308, 16.541], [9.06, 1.002, 14.022], [9.614, 4.694, 16.652], [0.545, 5.512, 15.374], [6.244, 1.36, 17.209], [6.549, 9.779, 10.752], [6.99, 8.148, 18.386], [8.735, 6.49, 17.372]]}, "structure_after_r2SCAN": {"cell_angstrom": [10.5, 10.5, 29.0], "elements": "Si O O Si O O Si O O O O O O O O O O O Si Si O Si O O O O Si Si O O Si O O Si Si O Si O Si Si O O O O Si Si O O O O O O O Si Si O O O Si Si Si O O Si O O O Si O O O Si O O O O Hf O O O O Hf O O O O Hf O O O O O O Hf O Hf O O Hf O O O O Hf Hf Hf Hf Hf O Hf Hf Hf Hf O Hf Hf Hf O Hf O O O O Hf O Hf O O O O O O O O O O Hf O O Hf O Hf O O Ce O O Ce Zr O O O O Ce O O Zr O Ce O O O Zr O Zr O O O", "tags": "001001101000110110010000100110111011001001111000011011011100100101110101111211211112112222121222212212221121211121221122111221112212122211222112111111111111111111111111", "positions_angstrom": [[9.808, 4.388, 5.937], [6.827, 3.411, 7.731], [0.136, 5.839, 9.702], [0.954, 9.727, 6.384], [6.502, 7.398, 5.388], [4.853, 6.782, 9.883], [2.99, 4.501, 9.098], [2.878, 5.903, 8.293], [8.572, 7.482, 9.73], [0.759, 0.532, 5.399], [5.803, 4.938, 5.94], [9.678, 7.114, 7.392], [9.451, 3.072, 12.837], [6.582, 3.429, 13.072], [9.866, 4.404, 7.552], [3.164, 8.441, 9.108], [3.291, 6.887, 12.326], [4.779, 7.23, 7.226], [6.358, 0.833, 6.372], [10.428, 3.052, 11.556], [8.28, 4.0, 5.543], [10.03, 7.358, 5.829], [0.396, 3.266, 5.444], [7.738, 0.859, 7.271], [6.247, 3.934, 10.316], [0.888, 8.255, 5.703], [6.811, 3.658, 6.134], [3.457, 10.096, 13.205], [4.386, 2.98, 12.158], [4.859, 0.7, 7.089], [0.057, 4.37, 9.013], [5.768, 7.853, 12.625], [9.193, 9.294, 12.436], [3.263, 0.778, 7.523], [5.83, 3.114, 8.986], [3.249, 4.932, 10.642], [3.914, 7.117, 8.569], [10.159, 9.804, 7.406], [5.676, 3.893, 11.824], [6.037, 6.415, 6.584], [4.265, 3.652, 8.55], [9.816, 6.814, 11.994], [9.784, 3.438, 10.106], [1.569, 3.774, 8.912], [8.294, 0.064, 12.876], [0.844, 1.93, 6.249], [7.196, 6.24, 7.742], [6.655, 10.052, 5.391], [10.175, 5.834, 5.262], [2.797, 6.72, 15.126], [3.521, 1.048, 13.914], [2.39, 1.992, 6.812], [4.463, 10.013, 11.911], [7.364, 0.617, 10.243], [7.415, 8.677, 5.786], [2.024, 9.999, 12.473], [8.78, 0.371, 9.448], [3.091, 0.873, 9.118], [9.21, 0.554, 7.918], [8.287, 7.394, 8.161], [4.21, 6.126, 11.215], [6.299, 2.237, 5.528], [8.869, 8.301, 5.141], [5.94, 9.326, 12.064], [10.222, 1.77, 7.449], [0.534, 8.41, 10.266], [7.994, 1.138, 11.668], [9.524, 7.916, 13.226], [7.6, 8.695, 7.428], [6.26, 1.582, 9.513], [2.43, 9.941, 7.052], [10.036, 7.174, 10.381], [6.056, 2.124, 15.352], [2.842, 2.264, 19.136], [10.221, 10.112, 19.879], [6.709, 8.612, 23.483], [5.318, 8.722, 17.574], [0.889, 0.018, 14.887], [3.211, 8.615, 23.485], [6.744, 9.911, 19.798], [4.688, 7.594, 19.006], [8.604, 2.403, 19.483], [8.359, 2.006, 16.203], [4.955, 6.21, 21.481], [9.492, 7.662, 19.416], [6.46, 2.151, 18.943], [4.954, 2.212, 23.057], [10.207, 6.174, 23.442], [1.457, 8.934, 21.672], [3.207, 3.36, 23.495], [8.755, 3.834, 18.154], [6.705, 0.919, 23.428], [4.538, 4.971, 14.617], [3.208, 10.049, 21.952], [1.45, 0.964, 21.472], [6.709, 10.05, 21.955], [4.953, 0.959, 21.471], [8.366, 7.518, 14.241], [10.208, 10.054, 21.958], [10.209, 8.617, 23.49], [1.021, 0.161, 17.426], [4.958, 8.932, 21.666], [8.458, 0.963, 21.476], [4.959, 7.466, 23.062], [1.485, 3.928, 19.346], [8.039, 7.756, 16.215], [1.455, 2.212, 23.062], [4.719, 7.038, 14.194], [6.702, 3.361, 23.485], [1.373, 0.597, 19.316], [8.61, 5.997, 19.126], [9.888, 0.604, 16.266], [8.46, 7.466, 23.062], [1.373, 4.532, 17.476], [6.706, 4.8, 21.961], [3.206, 4.801, 21.967], [4.556, 1.249, 19.436], [10.677, 2.466, 15.602], [1.458, 7.468, 23.067], [10.205, 0.921, 23.432], [0.459, 7.836, 13.992], [6.773, 5.113, 19.775], [5.84, 7.602, 15.804], [10.207, 4.804, 21.968], [8.461, 6.212, 21.48], [2.927, 4.912, 16.078], [8.682, 0.818, 18.233], [3.204, -0.216, 19.833], [8.458, 3.686, 21.675], [8.461, 8.935, 21.67], [10.245, 4.889, 19.881], [3.208, 6.173, 23.438], [10.671, 2.298, 19.415], [3.203, 0.919, 23.423], [1.456, 3.687, 21.68], [6.71, 6.17, 23.432], [8.46, 9.294, 19.016], [5.38, 5.465, 12.113], [4.953, 3.683, 21.67], [8.456, 2.214, 23.062], [10.205, 3.363, 23.494], [4.892, 5.727, 19.261], [7.116, 9.713, 16.858], [1.453, 6.215, 21.484], [1.271, 1.842, 13.835], [6.775, 10.107, 13.246], [0.71, 1.633, 11.618], [1.392, 5.917, 13.209], [8.057, 2.794, 14.284], [4.303, 5.066, 17.468], [3.176, 4.866, 19.9], [3.711, 8.932, 14.279], [2.812, 3.151, 15.102], [2.117, 9.872, 10.309], [4.901, 0.314, 17.712], [3.359, 8.711, 16.985], [4.614, 2.875, 14.188], [1.063, 4.13, 12.102], [1.741, 8.768, 15.892], [8.509, 4.491, 15.069], [9.548, 9.055, 16.554], [8.968, 0.774, 14.145], [9.905, 4.369, 16.427], [0.848, 5.051, 14.982], [6.73, 1.2, 17.103], [6.667, 9.681, 10.634], [7.258, 7.584, 18.162], [9.172, 6.22, 17.035]]}, "run_times": ["melt and quench of 2 cells with the learned potential PET-MAD, 64 runs (168 atoms): 3,961 to 6,236 s each on 4 vCPUs (AMD EPYC, Intel Xeon).", "r²SCAN relaxation, 126 runs (168 atoms): 419 to 7,261 s each on 16 vCPUs (AMD EPYC, Intel Xeon).", "HSE06 single point, 4 runs (168 atoms): 572 to 2,660 s each on 16 vCPUs (AMD EPYC, Intel Xeon).", "r²SCAN relaxation, with no result as it passed its time limit: 21,604 s on 16 vCPUs (AMD EPYC)."]}